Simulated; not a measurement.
{"formula": "MnNb3Te6", "space_group": "P6_322", "property": "band gap", "method": {"name": "HSE06, without phonons or spin–orbit coupling", "program": "dft", "known_error": "In our tests HSE06 left no gap in two magnets that are measured to have one of about 1 eV or more."}, "notes": ["The calculation keeps the crystal's symmetry, so it could miss a gap that needs orbitals or charges to order, or atoms to pair.", "The remaining notes are on the crystal's structure and ground state.", "r²SCAN+rVV10 can give a metal moments that are too large, or that the real one lacks, and can choose the wrong order."], "values": {"band_gap_eV": 0.0}, "structure": {"cell": {"a": 6.503, "c": 13.838}, "sites": [["Mn", "2c", "1/3", "2/3", 0.25], ["Nb", "2a", 0, 0, 0], ["Nb", "4f", "1/3", "2/3", 0.003], ["Te", "12i", 0.0107, 0.335, 0.6286]], "relaxed_in": "r²SCAN+rVV10", "starting_structure": "a guess, made by putting other elements into another crystal's structure, and relaxing or resizing it with learned potentials"}, "ground_state": {"method": "r²SCAN+rVV10", "program": "dft", "energy_above_hull_meV_per_atom": 10, "band_gap_eV": 0.0, "band_gap_with_spin_orbit_eV": 0.0, "magnetic_order": "antiferromagnetic"}, "run_times": {"this_property": ["HSE06 single point with band energies, 2 runs (40 atoms, 4 k-points, bands at 11 k-points, spin-polarised): 6.6 to 13 min each on 32 vCPUs.", "PBEsol+U single point, 4 runs (40 atoms, 4 k-points, spin-polarised): 42 to 63 s each on 4 vCPUs (Intel Xeon), summing to 3.3 min.", "PBEsol+U search for the lowest filling of the orbitals (40 atoms, 4 k-points, spin-polarised, light settings): 6.3 min on 16 vCPUs (Intel Xeon).", "Together these used 13 vCPU-hours."]}}